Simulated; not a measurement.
{"formula": "Ni7PdPt3", "space_group": "P1", "property": "relaxed structure and formation energy", "method": {"name": "r²SCAN", "program": "dft", "known_error": "On magnetic metals in our tests, it missed measured formation enthalpies by 0.08 eV per atom and volumes by 2% on average. Its competing phases and elements may have used any of our builds. Put on one zero, their energies agreed within 0.13 meV per atom in nine of ten, but about one magnetic run in fifty ended in another state."}, "notes": ["A learned potential took the relaxation's first steps, and DFT finished it. No distortion of lower symmetry was looked for, except any that an order of spins or orbitals brings, so the crystal may be unstable against one.", "The values with spin–orbit coupling rest on a further run, with no atom moved and the spins started along c. All the others leave it out.", "The hull is built from a list of measured and predicted phases of these elements, in the same method. Most of those were relaxed by a learned potential and then loosely by DFT, which in a few left the potential's cell as it was.", "In our tests the cohesive energies of 22 transition metals missed by 0.4 eV per atom on average, and a compound carries its elements' errors in proportion.", "The states at the Fermi level are averaged over about 0.1 eV.", "A label such as Ni1 counts that element's sites, in the structure's order.", "The formation energy is relative to ferromagnetic fcc Ni, fcc Pd (ferromagnetic in r²SCAN, unlike the real metal; the moments lower that metal by about 10 meV per Pd atom) and fcc Pt.", "Our list of phases has no other structure of this formula, so none was compared.", "r²SCAN can give a metal moments that are too large, or that the real one lacks, and can choose the wrong order."], "values": {"formation_energy_eV_per_atom": -0.057, "energy_above_hull_meV_per_atom": 34, "cohesive_energy_eV_per_atom": 4.94, "band_gap_eV": 0.0, "states_at_fermi_level_per_eV_per_atom": 1.1, "unenhanced_sommerfeld_coefficient_mJ_per_K2_per_mol_of_atoms": 2.59, "density_g_per_cm3": 13.37, "volume_Å3_per_atom": 12.45, "magnetic_order": "ferromagnetic", "kind_of_order_is_decided_in_this_method": true, "net_moment_μB_per_formula_unit": 7.19, "formation_energy_with_spin_orbit_eV_per_atom": -0.054, "band_gap_with_spin_orbit_eV": 0.0, "states_at_fermi_level_with_spin_orbit_per_eV_per_atom": 1.14, "dimensions_of_bonding": 3, "is_polar": true, "nearest_neighbours_Å": {"Ni–Pt": 2.53, "Ni–Ni": 2.54, "Ni–Pd": 2.56}, "neighbours": {"Ni1, Ni3, Ni4 and Ni5": "4 Pt at 2.53 to 2.64 Å, 1 Pd at 2.58 to 2.66 Å and 7 Ni at 2.54 to 2.67 Å [cuboctahedron]", "Ni2": "6 Ni (2 at 2.59, 3 at 2.60 and 1 at 2.62 Å), 1 Pd at 2.61 Å and 5 Pt (2 at 2.62, 2 at 2.63 and 1 at 2.64 Å) [cuboctahedron]", "Ni6 and Ni7": "3 Pt at 2.55 to 2.60 Å, 7 Ni at 2.54 to 2.67 Å and 2 Pd at 2.56 to 2.60 Å [cuboctahedron]", "Pd": "9 Ni at 2.56 to 2.66 Å and 3 Pt (1 at 2.62, 1 at 2.66 and 1 at 2.69 Å) [cuboctahedron]", "Pt1, Pt2 and Pt3": "9 Ni at 2.53 to 2.64 Å, 1 Pd at 2.62 to 2.69 Å and 2 Pt at 2.68 to 2.77 Å [cuboctahedron]"}, "lowest_mixture_of_other_formulas": [{"formula": "Ni3Pt", "space_group": "Pm-3m", "share_of_atoms": 0.667, "formation_energy_eV_per_atom": -0.09, "structure_is_from": "the Materials Project"}, {"formula": "NiPt", "space_group": "P4/mmm", "share_of_atoms": 0.212, "formation_energy_eV_per_atom": -0.132, "structure_is_from": "the Materials Project"}, {"formula": "NiPd3", "space_group": "P4/mmm", "share_of_atoms": 0.121, "formation_energy_eV_per_atom": -0.023, "structure_is_by_analogy": true}], "energy_above_that_mixture_meV_per_atom": 34}, "structure": {"cell": {"a": 4.478, "b": 5.787, "c": 5.847, "alpha": 107.29, "beta": 104.66, "gamma": 96.64}, "sites": [["Ni", "1a", 0, 0, 0], ["Ni", "1a", 0.0905, 0.8199, 0.3632], ["Ni", "1a", 0.1856, 0.6386, 0.7267], ["Ni", "1a", 0.3609, 0.2744, 0.4611], ["Ni", "1a", 0.4562, 0.0922, 0.8146], ["Ni", "1a", 0.7319, 0.5489, 0.9144], ["Ni", "1a", 0.8283, 0.366, 0.2763], ["Pd", "1a", 0.2763, 0.4492, 0.0947], ["Pt", "1a", 0.5417, 0.9179, 0.1693], ["Pt", "1a", 0.6415, 0.7239, 0.5553], ["Pt", "1a", 0.9122, 0.192, 0.6376]], "relaxed_in": "r²SCAN", "before_relaxation": {"source": "a calculated one from the Alexandria database", "space_group": "P1", "cell": {"a": 4.529, "b": 5.836, "c": 5.893, "alpha": 107.29, "beta": 104.74, "gamma": 96.69}, "sites": [["Ni", "1a", 0, 0, 0], ["Ni", "1a", 0.0908, 0.8214, 0.3628], ["Ni", "1a", 0.1855, 0.6409, 0.7249], ["Ni", "1a", 0.3605, 0.2755, 0.4594], ["Ni", "1a", 0.4573, 0.0941, 0.8129], ["Ni", "1a", 0.7311, 0.5495, 0.913], ["Ni", "1a", 0.827, 0.3676, 0.2726], ["Pd", "1a", 0.2755, 0.4509, 0.0929], ["Pt", "1a", 0.5416, 0.9196, 0.1697], ["Pt", "1a", 0.6423, 0.7244, 0.5554], ["Pt", "1a", 0.9124, 0.1922, 0.6357]]}}, "run_times": {"relaxation_and_ground_state": ["The learned potential PET-OMat, first guess at the structure, which DFT may not use (11 atoms): 11 s on 4 vCPUs (AMD EPYC).", "r²SCAN single point (11 atoms, 80 k-points, spin-polarised): 64 s on 4 vCPUs (AMD EPYC).", "r²SCAN single point, 15 runs (11 atoms): from 11 s (240 k-points, light settings) to 2.4 min (672 k-points, spin-polarised) on 16 vCPUs, summing to 11 min.", "r²SCAN relaxation, 2 runs (11 atoms): 31 s (324 k-points, 5 steps) and 3.1 min (336 k-points, spin-polarised, 6 steps) on 16 vCPUs.", "r²SCAN single point with band energies, 2 runs (11 atoms, 672 k-points, bands at 392 k-points, spin-polarised): 3.1 to 3.2 min each on 16 vCPUs (AMD EPYC).", "r²SCAN single point with density of states (11 atoms, 175 k-points, 1,400-point k-mesh for the density of states, spin-polarised): 1.8 min on 16 vCPUs (AMD EPYC).", "r²SCAN+SOC single point with density of states (11 atoms, 175 k-points, 1,400-point k-mesh for the density of states): 6.4 min on 16 vCPUs (AMD EPYC).", "Together these used 7.9 vCPU-hours."]}}